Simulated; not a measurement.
{"formula": "GaAm3O6", "space_group": "Cmc2_1", "property": "relaxed structure and formation energy", "method": {"name": "r²SCAN", "program": "dft", "known_error": "On compounds of Pa to Cm in our tests, with or without rVV10, it missed over 50 measured formation enthalpies by 0.07 to 0.08 eV per atom and 147 volumes by 2.2% on average."}, "notes": ["DFT took every step of the relaxation. No distortion of lower symmetry was looked for, except any that an order of spins or orbitals brings, so the crystal may be unstable against one.", "The values with spin–orbit coupling rest on a further run, with no atom moved and the spins started along c. All the others leave it out. With Pa to Cm we haven't tested the coupling's effect on the formation energy against measurement, and it can differ much between functionals and between programs.", "The hull is built from a list of measured and predicted phases of these elements, in the same method. Most of those were relaxed by a learned potential and then loosely by DFT, which in a few left the potential's cell as it was.", "In our tests the cohesive energies of Th to Cm missed by up to 1 eV per atom.", "The density takes Am's mass number as 243.", "A label such as Am1 counts that element's sites, in the structure's order.", "Our list of phases has no other structure of this formula, so none was compared.", "Nearly all the compounds of Am from which the hull is built are copies of like elements' compounds, so a missing competing phase is likelier than usual.", "A partly filled 5f shell has several states in r²SCAN, and a calculation can end in one that is up to 0.1 eV per atom above the lowest, with another gap and another ranking of the magnetic orders. In our tests against measurement, r²SCAN bound trivalent americium too weakly, by about 0.8 eV for each Am atom, and tetravalent by 0.4. So it can make americium divalent where it really isn't.", "The moments on americium are the spins alone, without the orbital moment. In trivalent americium, the usual kind, the orbital moment cancels the spin, so americium may really have no moment.", "Americium has no stable isotope, so this crystal is radioactive.", "Its two gaps alone don't show whether spin–orbit coupling has inverted the bands.", "With spin–orbit coupling a gap in r²SCAN is usually too narrow, unless the bands are inverted, so it needn't be nearer the real one than the gap without.", "r²SCAN can choose the wrong magnetic order, or give one to a crystal that really has none."], "structure": {"cell": {"a": 9.13, "b": 11.497, "c": 5.555}, "sites": [["Ga", "4a", 0, 0.1911, 0], ["Am", "4a", 0, 0.3938, 0.4239], ["Am", "8b", 0.1927, 0.1058, 0.4622], ["O", "4a", 0, 0.0417, 0.1289], ["O", "4a", 0, 0.2141, 0.6733], ["O", "8b", 0.1525, 0.262, 0.1724], ["O", "8b", 0.1591, 0.4848, 0.6948]], "relaxed_in": "r²SCAN", "before_relaxation": {"source": "a guess, made by putting other elements into another crystal's structure, with its cell estimated from like compounds, by learned potentials and a fit to DFT's volumes", "space_group": "Cmc2_1", "cell": {"a": 9.098, "b": 11.404, "c": 5.551}, "sites": [["Ga", "4a", 0, 0.192, 0], ["Am", "4a", 0, 0.3972, 0.422], ["Am", "8b", 0.1935, 0.106, 0.4676], ["O", "4a", 0, 0.0397, 0.1339], ["O", "4a", 0, 0.2152, 0.6687], ["O", "8b", 0.1558, 0.262, 0.1725], ["O", "8b", 0.1597, 0.4858, 0.6964]]}}, "values": {"formation_energy_eV_per_atom": -2.955, "energy_above_hull_meV_per_atom": 0, "cohesive_energy_eV_per_atom": 5.63, "band_gap_eV": 0.28, "gap_is_direct": false, "least_direct_gap_eV": 0.35, "density_g_per_cm3": 10.19, "volume_Å3_per_atom": 14.58, "magnetic_order": "ferromagnetic", "kind_of_order_is_decided_in_this_method": true, "net_moment_μB_per_formula_unit": 18.0, "formation_energy_with_spin_orbit_eV_per_atom": -2.995, "band_gap_with_spin_orbit_eV": 0.07, "dimensions_of_bonding": 3, "is_polar": true, "nearest_neighbours_Å": {"Ga–O": 1.83, "Am–O": 2.26}, "neighbours": {"Ga": "4 O (1 at 1.83, 1 at 1.86 and 2 at 1.88 Å) [GaO₄ tetrahedron, angles 96 to 121°]", "Am1": "7 O (2 at 2.34, 2 at 2.38 and 3 at 2.49 Å)", "Am2": "7 O at 2.26 to 2.66 Å", "O1": "1 Ga at 1.86 Å and 4 Am (2 at 2.61 and 2 at 2.66 Å)", "O2 and O3": "1 Ga at 1.83 to 1.88 Å and 3 Am at 2.38 to 2.49 Å", "O4": "4 Am at 2.26 to 2.38 Å"}, "shortest_distances_of_other_pairs_Å": {"Ga–Am": 3.26, "Am–Am": 3.52}, "lowest_mixture_of_other_formulas": [{"formula": "Am2O3", "space_group": "Ia-3", "share_of_atoms": 0.6, "formation_energy_eV_per_atom": -3.215}, {"formula": "Ga5Am3O12", "space_group": "Ia-3d", "share_of_atoms": 0.4, "formation_energy_eV_per_atom": -2.564, "structure_is_by_analogy": true}], "energy_above_that_mixture_meV_per_atom": 0}, "notes_on_the_results": {"notes": ["Through its 4 O, Ga shares edges with 3 Am, and corners with 7 Am. Through its 7 O, Am1 shares edges with 1 Ga and 8 Am, and corners with 1 Ga and 2 Am. Through its 7 O, Am2 shares a face with 1 Am, edges with 1 Ga and 5 Am, and corners with 3 Ga and 5 Am.", "The formation energy is relative to α-Ga, distorted double hcp Am (antiferromagnetic in r²SCAN, unlike the real metal) and O₂ molecules.", "The relaxed crystal is itself among the listed phases, one built by analogy with a form of Sm₃GaO₆.", "The band gap is indirect, from the zone-boundary point k = (0, 1, 0) to Γ. Both edges of the gap belong to the majority spin. The least direct gap within one spin lies at the zone-boundary point k = (0, 1, 0). r²SCAN puts the filled 5f levels of americium too high and the empty ones too low, so the real gap may be much wider than r²SCAN's, as it was by 1.5 to 2 eV in our tests of three dioxides. Here k is in the reciprocal axes of the conventional cell."]}, "run_times": {"relaxation_and_ground_state": ["r²SCAN single point, 4 runs (20 atoms, spin-polarised): from 2.0 min (48 k-points, light settings) to 2.9 min (64 k-points, light settings) on 4 vCPUs (Intel Xeon), summing to 9.7 min.", "r²SCAN single point, 11 runs (spin-polarised): from 24 s (20 atoms, 48 k-points, light settings) to 3.8 min (40 atoms, 64 k-points) on 16 vCPUs, summing to 11 min.", "r²SCAN relaxation (20 atoms, 72 k-points, spin-polarised, 7 steps): 3.9 min on 16 vCPUs (AMD EPYC).", "r²SCAN single point with band energies, 3 runs (20 atoms, spin-polarised): from 43 s (48 k-points, bands at 17 k-points) to 1.8 min (128 k-points, bands at 91 k-points) on 16 vCPUs (AMD EPYC), summing to 3.9 min.", "r²SCAN+SOC single point with band energies, 2 runs (20 atoms, 48 k-points): 3.5 min (bands at 17 k-points) and 13 min (with a search for the band edges over many further k-points) on 16 vCPUs (AMD EPYC).", "Together these used 9.9 vCPU-hours."]}}